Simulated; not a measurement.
{"formula": "MgInVO4", "space_group": "P4_122", "property": "band gap and magnetic moments under pressure", "method": {"name": "r²SCAN+U (U = 1 eV on V), from cells of slightly less and more volume with the shape and atoms relaxed, at 0 K", "program": "dft", "known_error": "In our tests of r²SCAN on nine mostly stiff crystals without moments, the gap's dE/d ln V was on average 1.0 eV from the measured one and its dE/dP 7 meV per GPa, though a soft crystal's error per GPa can be many times that, and those tests say nothing of a magnet's slopes."}, "notes": ["The remaining notes are on the crystal's structure and ground state.", "In our tests on oxides, the gap in r²SCAN with a U missed measured ones by 0.5 eV on average, and was about as often too wide as too narrow.", "r²SCAN+U can choose the wrong magnetic order, or give one to a crystal that really has none."], "structure": {"cell": {"a": 6.079, "c": 8.731}, "sites": [["Mg", "4a", 0, 0.2499, 0], ["In", "4c", 0.2484, 0.2484, 0.375], ["V", "4b", 0.5, 0.2506, 0], ["O", "8d", 0.0281, 0.2583, 0.7604], ["O", "8d", 0.2572, 0.4765, 0.987]], "relaxed_in": "r²SCAN+U (U = 1 eV on V)", "starting_structure": "a calculated one from the Open Quantum Materials Database"}, "values": {"gap_slope_with_pressure_meV_per_GPa": 8.1, "gap_slope_with_log_volume_eV": -1.4, "least_direct_gap_slope_with_log_volume_eV": -1.94, "log_moment_slope_with_log_volume": 0.16, "hydrostatic_bulk_modulus_GPa": 171}, "ground_state": {"method": "r²SCAN+U", "program": "dft", "energy_above_hull_meV_per_atom": 21, "band_gap_eV": 1.28, "magnetic_order": "antiferromagnetic"}, "notes_on_the_results": {"notes": ["With 2% less and more volume (steps of 0.02 in ln V), and the shape and atoms relaxed, in the same magnetic order, the pressure changes by +3.57 and −3.28 GPa, which is a bulk modulus of 171 GPa. Each 1% of volume changes a by 0.33% and c by 0.33%.", "The r²SCAN+U gap changes by +27 meV when squeezed and by −29 meV when stretched, so dE/d ln V is −1.40 eV and dE/dP is 8.1 meV per GPa.", "The least direct gap changes by +38 meV when squeezed and by −39 meV when stretched, so its dE/d ln V is −1.94 eV and its dE/dP is 11.3 meV per GPa.", "The integral of the spin density's size, which is 0.30 μB per atom, changes by −0.33% when squeezed and by +0.32% when stretched, so d ln m/d ln V is 0.16."]}, "run_times": {"this_property": ["r²SCAN+U relaxation in a fixed cell, 5 runs (28 atoms, 108 k-points, spin-polarised): from 72 s (2 steps) to 2.5 min (5 steps) on 16 vCPUs (AMD EPYC), summing to 8.5 min.", "r²SCAN+U single point with band energies, 3 runs (28 atoms, 108 k-points, bands at 25 k-points, spin-polarised): 33 to 40 s each on 16 vCPUs (AMD EPYC), summing to 1.9 min.", "Together these used 2.8 vCPU-hours."]}}